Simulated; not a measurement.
{"formula": "RbLu(SeO4)2", "space_group": "P-3", "property": "electric field gradients and quadrupole couplings", "method": {"name": "r²SCAN", "program": "dft", "known_error": "In our tests on 74 crystals, 83 quadrupole couplings of various elements lay typically 10% from the measured ones, and within 25% four times in five, though small ones can be far off."}, "notes": ["The gradients are for atoms at rest. Vzz is the tensor's principal value of largest size. A coupling is the size of eQVzz/h, for the isotope's tabulated quadrupole moment Q (Stone, IAEA, INDC(NDS)-0833, 2021). A site's number counts its element's sites in the structure's order.", "Spin–orbit coupling is left out, which can move the gradients at and beside Lu. In our tests it moved some heavy elements' by next to nothing, and Bi's in Bi₂Se₃ by over half.", "The remaining notes are on the crystal's structure and ground state.", "The gap in r²SCAN is typically 20 to 30% too narrow, by our tests."], "values": {"sites": {"Rb": {"Vzz_1e21_V_per_m2": 3.37, "asymmetry": 0.0, "Vzz_axis": "along c", "isotope": "87Rb", "quadrupole_coupling_size_MHz": 10.9, "highest_NQR_line_MHz": 5.43}, "Lu": {"Vzz_1e21_V_per_m2": -6.75, "asymmetry": 0.0, "isotope": "175Lu", "quadrupole_coupling_size_MHz": 570, "highest_NQR_line_MHz": 122}, "Se": {"Vzz_1e21_V_per_m2": -6.81, "asymmetry": 0.0}, "O1": {"Vzz_1e21_V_per_m2": 18.2, "asymmetry": 0.0, "isotope": "17O", "quadrupole_coupling_size_MHz": 11.3, "highest_NQR_line_MHz": 3.38}, "O2": {"Vzz_1e21_V_per_m2": 16.7, "asymmetry": 0.03, "isotope": "17O", "quadrupole_coupling_size_MHz": 10.4, "highest_NQR_line_MHz": 3.11}}}, "structure": {"cell": {"a": 5.331, "c": 8.469}, "sites": [["Rb", "1a", 0, 0, 0], ["Lu", "1b", 0, 0, 0.5], ["Se", "2d", "1/3", "2/3", 0.2732], ["O", "2d", "1/3", "2/3", 0.0827], ["O", "6g", 0.0713, 0.3546, 0.3412]], "relaxed_in": "r²SCAN", "starting_structure": "a guess, made by putting other elements into another crystal's structure, and relaxing or resizing it with learned potentials"}, "ground_state": {"method": "r²SCAN", "program": "dft", "energy_above_hull_meV_per_atom": 0, "magnetic_order": "none"}, "run_times": {"this_property": ["r²SCAN single point with electric field gradients (12 atoms, 192 k-points): 19 s on 4 vCPUs (Intel Xeon)."]}}